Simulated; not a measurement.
{"material": "Gd₃Si₅ on diamond(111)", "family": "contacts to diamond", "design": {"semiconductor": "diamond", "face": "(111)", "contact": "Gd3Si5", "termination": null}, "name": "Gd₃Si₅ on diamond(111)", "semiconductor": "diamond", "semiconductor_face": "(111)", "contact": "Gd3Si5", "contact_structure": "AlB₂ type with ordered vacancies", "contact_space_group": "P-62m", "spin": "none, so any magnetic order is left out", "terminating_element": null, "segregated_element": null, "method": "Periodic cells of alternating semiconductor and contact, each with two interfaces and its own orientation of the contact, which takes the strain. The learned potential PET-MAD chose each cell's endings and arrangement. Our DFT code then relaxed all but the semiconductor's middle in r²SCAN (PAW, 480 eV). A barrier joins r²SCAN's Fermi level to the bulk's HSE06 band edges through the electrostatic potential in that middle, with spin–orbit coupling in the valence edge. It and the interface energy are means of the cell's two interfaces. The interface energy is against the bulk semiconductor and the strained contact, whose strain energy is the learned potential's, at the chemical potentials given, which are in the middle of any range that is left free, and against the pure element for any added atoms. That with no reservoir has each cell at the potentials that favour it least, of those that the two crystals allow. A relaxation has settled once its forces are under 0.12 eV/Å and the next step promises under 0.03 eV, or once they are under 0.35 eV/Å and two steps have gained under 0.03 eV.", "check_against_measurements": {"summary": "This method failed its comparison with measurements on such contacts. Against published hole barriers of 38 contacts on bare or terminated diamond, it was 0.62 eV off (root mean square), and 0.31 eV too high on average. The difference between two contacts or terminations was 0.66 eV off, which ties with the 0.67 eV of predicting none. Compounds and interface energies are unchecked. That comparison came before terminated faces were made to keep their order, and a rerun of most of those cases was no better. The calculated gap is 5.30 eV, against a measured 5.47 (as quoted by Baumann and Nemanich, Journal of Applied Physics 83, 2072, 1998). So these values are this method's, and aren't known to be a real contact's.", "properties": {}}, "known_limit": "Where our DFT code holds a lanthanide's 4f shell in the core, it uses pslibrary's PAW files with an added f projector. That projector was set by agreement with VASP, so a repeat in VASP isn't wholly independent.", "notes": ["with one cell, the barrier is that of the arrangement found, and another search could give a different one", "the 4f electrons of Gd are held in the core, as for a trivalent atom", "every interface is clean and at 0 K; the search lets the outer 3 to 4 Å of each crystal mix, which for a reactive metal can take up most or all of the contact, as that may be only 11 Å thick", "the search is short and can miss the lowest arrangement, and the barriers have no image lowering or band bending", "the k-mesh is shifted to leave out the zone's centre, so states at a band's very edge aren't sampled; a negative barrier means that the Fermi level lies in the band, and its size is rough", "VASP supplied the band edges' small steps from the k-mesh to the true extrema, and the spin–orbit shift", "the learned potential was given Y in place of Gd"], "electron_barrier_eV": 4.01, "hole_barrier_eV": 1.29, "hse06_band_gap_eV": 5.3, "interface_energy_J_per_m2": 2.87, "interface_energy_with_no_reservoir_J_per_m2": 3.48, "values_are": "means over the cells", "cells_without_a_result": 0, "barrier_standard_error_eV": 0.14, "barrier_standard_error_is": "from the 0.14 eV by which such a contact's cells usually scatter", "chemical_potentials_against_the_elements_eV": {"C": 0.0, "Gd": -0.98, "Si": -0.59}, "cells": [{"contact_face": "(0001)", "contact_strains_percent": [-0.5, -0.5], "area_angstrom2": 38.4, "formula": "C140Gd12Si15", "electron_barrier_eV": 4.01, "hole_barrier_eV": 1.29, "interface_energy_J_per_m2": 2.87, "k_mesh": [6, 6, 1], "largest_force_eV_per_angstrom": 0.311, "relaxation_settled": true, "thickest_mixed_layer_angstrom": 0.0, "contact_atoms": 27, "contact_atoms_over_3.6_angstrom_from_the_semiconductors": 21, "structure_from_the_learned_potential": {"lattice_angstrom": [[-1.259, 6.541, 0.0], [-5.035, -4.361, 0.0], [-1.268, -3.492, 35.654]], "species": ["Si", "Si", "Si", "Si", "Si", "Gd", "Gd", "Gd", "C", "C", "C", "C", "C", "C", "C", "C", "C", "C", "C", "C", "C", "C", "C", "C", "C", "C", "C", "C", "C", "C", "C", "C", "C", "C", "C", "C", "C", "C", "C", "C", "C", "C", "C", "C", "C", "C", "C", "C", "C", "C", "C", "C", "C", "C", "C", "C", "C", "C", "C", "C", "C", "C", "C", "C", "C", "C", "C", "C", "C", "C", "C", "C", "C", "C", "C", "C", "C", "C", "C", "C", "C", "C", "C", "C", "C", "C", "C", "C", "C", "C", "C", "C", "C", "C", "C", "C", "C", "C", "C", "C", "C", "C", "C", "C", "C", "C", "C", "C", "C", "C", "C", "C", "C", "C", "C", "C", "C", "C", "C", "C", "C", "C", "C", "C", "C", "C", "C", "C", "C", "C", "C", "C", "C", "C", "C", "C", "C", "C", "C", "C", "C", "C", "C", "C", "C", "C", "C", "C", "Gd", "Gd", "Gd", "Si", "Si", "Si", "Si", "Si", "Gd", "Gd", "Gd", "Si", "Si", "Si", "Si", "Si", "Gd", "Gd", "Gd"], "cartesian_positions_angstrom": [[-1.207, 0.633, -12.697], [-3.37, 1.713, -12.632], [-4.996, -0.103, -12.628], [-2.344, 4.757, -12.618], [-4.212, -2.404, -12.589], [-5.492, 1.966, -10.475], [-2.976, -0.621, -10.469], [-1.477, 2.79, -10.452], [-1.265, 0.733, -8.541], [-5.027, -1.446, -8.498], [-3.786, 0.74, -8.501], [-1.275, 5.083, -8.497], [-5.031, 2.926, -8.439], [-2.545, 2.911, -8.433], [-2.513, -1.465, -8.415], [-5.036, -2.902, -8.023], [-2.523, 1.458, -8.018], [-1.265, -0.721, -8.013], [-1.267, 3.645, -8.007], [-3.784, -0.728, -8.003], [-5.039, 1.452, -8.004], [-3.782, 3.638, -7.979], [-5.048, -2.906, -6.422], [-2.517, 1.447, -6.419], [-1.266, -0.72, -6.416], [-1.263, 3.639, -6.413], [-3.791, -0.716, -6.412], [-5.047, 1.457, -6.412], [-3.788, 3.632, -6.401], [-3.786, -2.177, -5.914], [-1.264, 2.182, -5.916], [-2.53, 4.366, -5.916], [-3.778, 2.176, -5.911], [-2.526, 0.003, -5.914], [-0.012, 0.003, -5.914], [-5.046, 0.008, -5.908], [-2.523, 4.361, -4.371], [-3.782, -2.174, -4.37], [-5.037, 0.002, -4.364], [-5.036, -4.356, -4.366], [-1.263, 2.183, -4.368], [-2.524, 0.004, -4.365], [-3.78, 2.186, -4.363], [-5.04, -1.452, -3.852], [-1.263, 5.088, -3.854], [-3.784, 0.734, -3.852], [-5.038, 2.915, -3.854], [-1.263, 0.73, -3.854], [-2.519, 2.908, -3.853], [-2.522, -1.45, -3.858], [-5.036, -1.454, -2.313], [-1.259, 5.088, -2.313], [-3.777, 0.727, -2.313], [-5.036, 2.907, -2.313], [-1.259, 0.727, -2.313], [-2.518, 2.907, -2.313], [-2.518, -1.454, -2.313], [-3.777, -0.727, -1.799], [-5.036, 1.454, -1.799], [-2.518, 1.454, -1.799], [-3.777, 3.634, -1.799], [-5.036, -2.907, -1.799], [-1.259, 3.634, -1.799], [-1.259, -0.727, -1.799], [-3.777, -0.727, -0.257], [-5.036, 1.454, -0.257], [-2.518, 1.454, -0.257], [-3.777, 3.634, -0.257], [-5.036, -2.907, -0.257], [-1.259, 3.634, -0.257], [-1.259, -0.727, -0.257], [-2.518, 0.0, 0.257], [-3.777, 2.18, 0.257], [-1.259, 2.18, 0.257], [-2.518, 4.361, 0.257], [-3.777, -2.18, 0.257], [-5.036, 0.0, 0.257], [-1.259, 6.541, 0.257], [-2.518, 0.0, 1.799], [-3.777, 2.18, 1.799], [-1.259, 2.18, 1.799], [-2.518, 4.361, 1.799], [-3.777, -2.18, 1.799], [-5.036, 0.0, 1.799], [-1.259, 6.541, 1.799], [-1.259, 0.727, 2.313], [-2.518, 2.907, 2.313], [-5.036, -1.454, 2.313], [-1.259, 5.088, 2.313], [-2.518, -1.454, 2.313], [-3.777, 0.727, 2.313], [-5.036, 2.907, 2.313], [-1.26, 0.727, 3.854], [-2.518, 2.907, 3.852], [-5.034, -1.454, 3.854], [-1.258, 5.089, 3.853], [-2.516, -1.451, 3.854], [-3.777, 0.725, 3.853], [-5.038, 2.909, 3.852], [-5.034, 1.455, 4.365], [-5.037, -2.906, 4.367], [-1.258, 3.634, 4.364], [-3.777, 3.634, 4.362], [-2.52, 1.454, 4.368], [-1.256, -0.727, 4.365], [-3.776, -0.727, 4.366], [-5.036, -2.901, 5.908], [-1.263, 3.634, 5.906], [-5.037, 1.453, 5.906], [-3.779, 3.635, 5.902], [-1.255, -0.726, 5.906], [-3.775, -0.726, 5.906], [-2.522, 1.45, 5.908], [-2.515, -0.004, 6.423], [-1.266, 2.18, 6.417], [-5.032, -4.353, 6.42], [-3.78, 2.182, 6.42], [-5.037, -0.002, 6.418], [-3.774, -2.177, 6.422], [-2.522, 4.36, 6.419], [-2.516, 0.002, 7.969], [-0.001, 0.004, 7.966], [-1.259, 2.181, 7.964], [-3.772, 2.179, 7.97], [-5.033, 0.002, 7.965], [-2.519, 4.364, 7.966], [-3.778, -2.181, 7.971], [-1.263, 5.094, 8.466], [-5.036, -1.458, 8.466], [-3.769, 0.727, 8.472], [-2.514, -1.454, 8.474], [-2.52, 2.908, 8.474], [-1.258, 0.73, 8.474], [-5.032, 2.91, 8.473], [-5.042, -1.45, 10.046], [-1.262, 5.091, 10.048], [-3.782, 0.725, 10.056], [-1.259, 0.727, 10.056], [-2.523, 2.905, 10.071], [-5.044, 2.906, 10.067], [-2.52, -1.455, 10.073], [-1.254, 3.649, 10.476], [-5.033, 1.435, 10.491], [-3.8, -0.73, 10.498], [-1.247, -0.715, 10.554], [-5.056, -2.895, 10.554], [-2.517, 1.433, 10.56], [-3.785, 3.631, 10.579], [-2.743, -0.69, 12.533], [-1.759, 2.804, 12.534], [-5.488, 2.382, 12.534], [-4.637, -1.754, 14.653], [-1.722, 5.005, 14.679], [-3.603, 1.271, 14.688], [-1.217, 0.782, 14.674], [-3.747, 3.685, 14.739], [-1.717, 2.89, 16.773], [-5.447, 2.334, 16.775], [-2.802, -0.706, 16.772], [-3.742, 3.681, 18.851], [-1.225, 0.778, 18.853], [-3.597, 1.271, 18.857], [-4.641, -1.782, 18.856], [-1.728, 5.018, 18.858], [-1.717, 2.89, 20.935], [-5.446, 2.329, 20.935], [-2.8, -0.706, 20.933]]}, "structure_relaxed_in_r2scan": {"lattice_angstrom": [[-1.259, 6.541, 0.0], [-5.035, -4.361, 0.0], [-1.289, -3.57, 35.821]], "species": ["Si", "Si", "Si", "Si", "Si", "Gd", "Gd", "Gd", "C", "C", "C", "C", "C", "C", "C", "C", "C", "C", "C", "C", "C", "C", "C", "C", "C", "C", "C", "C", "C", "C", "C", "C", "C", "C", "C", "C", "C", "C", "C", "C", "C", "C", "C", "C", "C", "C", "C", "C", "C", "C", "C", "C", "C", "C", "C", "C", "C", "C", "C", "C", "C", "C", "C", "C", "C", "C", "C", "C", "C", "C", "C", "C", "C", "C", "C", "C", "C", "C", "C", "C", "C", "C", "C", "C", "C", "C", "C", "C", "C", "C", "C", "C", "C", "C", "C", "C", "C", "C", "C", "C", "C", "C", "C", "C", "C", "C", "C", "C", "C", "C", "C", "C", "C", "C", "C", "C", "C", "C", "C", "C", "C", "C", "C", "C", "C", "C", "C", "C", "C", "C", "C", "C", "C", "C", "C", "C", "C", "C", "C", "C", "C", "C", "C", "C", "C", "C", "C", "C", "Gd", "Gd", "Gd", "Si", "Si", "Si", "Si", "Si", "Gd", "Gd", "Gd", "Si", "Si", "Si", "Si", "Si", "Gd", "Gd", "Gd"], "cartesian_positions_angstrom": [[-1.234, 0.689, -12.739], [-3.369, 1.732, -12.649], [-5.013, -0.053, -12.672], [-2.316, 4.846, -12.67], [-4.297, -2.351, -12.676], [-5.532, 1.964, -10.501], [-3.016, -0.571, -10.503], [-1.437, 2.852, -10.501], [-1.244, 0.722, -8.541], [-5.003, -1.457, -8.482], [-3.77, 0.737, -8.485], [-1.249, 5.067, -8.487], [-5.007, 2.927, -8.424], [-2.526, 2.913, -8.421], [-2.489, -1.474, -8.407], [-5.016, -2.908, -8.024], [-2.508, 1.457, -8.032], [-1.238, -0.736, -8.022], [-1.236, 3.63, -8.021], [-3.763, -0.723, -8.029], [-5.023, 1.446, -8.027], [-3.762, 3.632, -7.974], [-5.028, -2.912, -6.426], [-2.5, 1.446, -6.428], [-1.247, -0.731, -6.426], [-1.244, 3.627, -6.413], [-3.762, -0.722, -6.409], [-5.03, 1.452, -6.418], [-3.77, 3.626, -6.407], [-3.767, -2.182, -5.918], [-1.245, 2.174, -5.918], [-2.509, 4.354, -5.917], [-3.762, 2.171, -5.92], [-2.5, -0.001, -5.921], [0.004, -0.004, -5.921], [-5.024, -0.001, -5.928], [-2.514, 4.352, -4.368], [-3.775, -2.179, -4.368], [-5.034, 0.001, -4.364], [-5.032, -4.362, -4.367], [-1.254, 2.177, -4.364], [-2.513, -0.001, -4.366], [-3.775, 2.176, -4.37], [-5.032, -1.453, -3.856], [-1.261, 5.085, -3.858], [-3.772, 0.725, -3.858], [-5.033, 2.906, -3.857], [-1.254, 0.724, -3.854], [-2.513, 2.899, -3.855], [-2.512, -1.455, -3.857], [-5.036, -1.454, -2.313], [-1.259, 5.088, -2.313], [-3.777, 0.727, -2.313], [-5.036, 2.907, -2.313], [-1.259, 0.727, -2.313], [-2.518, 2.907, -2.313], [-2.518, -1.454, -2.313], [-3.777, -0.727, -1.799], [-5.036, 1.454, -1.799], [-2.518, 1.454, -1.799], [-3.777, 3.634, -1.799], [-5.036, -2.907, -1.799], [-1.259, 3.634, -1.799], [-1.259, -0.727, -1.799], [-3.777, -0.727, -0.257], [-5.036, 1.454, -0.257], [-2.518, 1.454, -0.257], [-3.777, 3.634, -0.257], [-5.036, -2.907, -0.257], [-1.259, 3.634, -0.257], [-1.259, -0.727, -0.257], [-2.518, 0.0, 0.257], [-3.777, 2.18, 0.257], [-1.259, 2.18, 0.257], [-2.518, 4.361, 0.257], [-3.777, -2.18, 0.257], [-5.036, 0.0, 0.257], [-1.259, 6.541, 0.257], [-2.518, 0.0, 1.799], [-3.777, 2.18, 1.799], [-1.259, 2.18, 1.799], [-2.518, 4.361, 1.799], [-3.777, -2.18, 1.799], [-5.036, 0.0, 1.799], [-1.259, 6.541, 1.799], [-1.259, 0.727, 2.313], [-2.518, 2.907, 2.313], [-5.036, -1.454, 2.313], [-1.259, 5.088, 2.313], [-2.518, -1.454, 2.313], [-3.777, 0.727, 2.313], [-5.036, 2.907, 2.313], [-1.265, 0.723, 3.855], [-2.512, 2.907, 3.854], [-5.036, -1.457, 3.855], [-1.256, 5.084, 3.856], [-2.522, -1.451, 3.855], [-3.781, 0.728, 3.855], [-5.035, 2.904, 3.853], [-5.037, 1.454, 4.372], [-5.037, -2.913, 4.364], [-1.256, 3.632, 4.372], [-3.774, 3.633, 4.358], [-2.521, 1.454, 4.365], [-1.257, -0.732, 4.365], [-3.78, -0.725, 4.367], [-5.029, -2.905, 5.911], [-1.258, 3.628, 5.914], [-5.038, 1.455, 5.915], [-3.775, 3.632, 5.904], [-1.26, -0.733, 5.911], [-3.774, -0.727, 5.91], [-2.521, 1.456, 5.912], [-2.515, -0.002, 6.424], [-1.258, 2.175, 6.424], [-5.038, -4.359, 6.423], [-3.78, 2.183, 6.424], [-5.035, -0.001, 6.415], [-3.768, -2.18, 6.423], [-2.517, 4.353, 6.422], [-2.518, 0.0, 7.978], [-0.001, -0.004, 7.979], [-1.255, 2.179, 7.979], [-3.776, 2.181, 7.977], [-5.038, 0.002, 7.964], [-2.518, 4.357, 7.98], [-3.775, -2.181, 7.979], [-1.266, 5.086, 8.468], [-5.03, -1.456, 8.466], [-3.774, 0.732, 8.465], [-2.515, -1.457, 8.477], [-2.518, 2.901, 8.479], [-1.259, 0.725, 8.477], [-5.036, 2.908, 8.475], [-5.043, -1.453, 10.067], [-1.26, 5.088, 10.067], [-3.778, 0.721, 10.054], [-1.26, 0.722, 10.072], [-2.524, 2.902, 10.082], [-5.043, 2.909, 10.078], [-2.518, -1.459, 10.084], [-1.253, 3.655, 10.471], [-5.021, 1.431, 10.469], [-3.803, -0.729, 10.465], [-1.241, -0.727, 10.536], [-5.057, -2.892, 10.533], [-2.527, 1.425, 10.536], [-3.781, 3.629, 10.588], [-2.748, -0.721, 12.556], [-1.812, 2.74, 12.551], [-5.563, 2.378, 12.543], [-4.662, -1.834, 14.708], [-1.823, 4.97, 14.715], [-3.608, 1.276, 14.726], [-1.269, 0.731, 14.732], [-3.79, 3.662, 14.778], [-1.765, 2.845, 16.848], [-5.492, 2.293, 16.852], [-2.818, -0.748, 16.848], [-3.802, 3.65, 18.936], [-1.261, 0.76, 18.94], [-3.576, 1.272, 18.935], [-4.67, -1.839, 18.937], [-1.862, 5.016, 18.933], [-1.758, 2.852, 21.025], [-5.49, 2.291, 21.022], [-2.822, -0.744, 21.028]]}}], "notes_on_the_results": {"notes": ["the search could add or remove atoms at the chemical potentials given, as if from a reservoir, and the interface energy includes what that gained; had the two crystals been their only source, with pure elements left over, the same cells would give 3.48 J/m², or less if those elements reacted in turn"]}, "run_times": ["structure search with the learned potential PET-MAD (167 atoms): 824 s on 16 vCPUs (AMD EPYC).", "r²SCAN relaxation in our DFT code (167 atoms): 173 s on 16 vCPUs (AMD EPYC).", "r²SCAN single point in our DFT code (167 atoms): 287 s on 16 vCPUs (AMD EPYC)."]}